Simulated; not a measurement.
{"formula": "MgHfSb", "space_group": "P4/nmm", "property": "Bader charges", "method": {"name": "r²SCAN, with Bader's analysis of the density", "program": "our DFT code", "known_error": "In our tests on over 100 crystals, our DFT code's and VASP's mean charges of an element differed by 0.01 e in the median, and by about 0.3 e at most, in perchlorates, where our DFT code's match a calculation with all the electrons."}, "notes": ["A Bader charge is not an oxidation state: in a salt it's usually smaller, and in an alloy it also counts how the atoms share the space.", "Our own script averages the atoms' charges, and gives any maximum of the density on a bond between two like atoms of a non-metal or metalloid to those atoms.", "Electrons between the atoms, as in an electride, count as an atom's unless the density has a maximum there.", "The values leave out spin–orbit coupling."], "structure": {"origin_choice": 2, "cell": {"a": 4.293, "c": 7.395}, "sites": [["Mg", "2c", 0.25, 0.25, 0.3206], ["Hf", "2a", 0.75, 0.25, 0], ["Sb", "2c", 0.25, 0.25, 0.7116]], "relaxed_in": "r²SCAN", "starting_structure": "a calculated one from the Open Quantum Materials Database"}, "values": {"mean_charges_e": {"Mg": 1.55, "Hf": 0.44, "Sb": -1.98}, "mean_basin_volumes_Å3": {"Mg": 6.9, "Hf": 20.6, "Sb": 40.6}}, "ground_state": {"method": "r²SCAN", "program": "our DFT code", "energy_above_hull_meV_per_atom": 0, "magnetic_order": "none"}, "run_times": {"this_property": ["Our DFT code, r²SCAN single point with Bader charges (6 atoms, 640 k-points): 23 s on 4 vCPUs (AMD EPYC)."]}}